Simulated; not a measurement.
{"formula": "Cs3Pm2DySe6", "space_group": "C2/m", "property": "effective masses", "method": {"name": "r²SCAN+rVV10 without spin–orbit coupling or phonons, as the bare bands' conductivity masses, averaged over each edge's carriers at 300 K", "program": "Our DFT code and BoltzTraP2 26.3.1", "known_error": "We have no test with 4f electrons in the core, and in our tests against HSE06 with spin–orbit coupling, r²SCAN's mean masses were 8% off for the electrons of 12 semiconductors and 13% off for the holes of nine, which were mostly too light."}, "notes": ["A carrier's mass is the harmonic mean over directions.", "The distance to the next band is the least at one k-point, among the states within 0.1 eV of the edge.", "Real 4f levels, which are left out, can lie within the gap, and then take the place of a band edge.", "Coordinates of k are in the reciprocal axes of the conventional cell.", "The remaining notes are on the crystal's structure and ground state.", "Pm and Dy are calculated as trivalent, with their 4f electrons held in the core, so those moments and levels are left out. Their PAW files are pslibrary's, regenerated with an added f projector that was set by agreement with VASP.", "The gap in r²SCAN+rVV10 is usually too narrow, but the 4f levels that are left out, above all Pr's and Tb's, can really lie inside a wide gap, and make the real one narrower still."], "caution": "Some of these results are doubtful; see the notes after them.", "values": {"electron_mass_mₑ": 0.48, "electron_masses_by_direction_mₑ": {"along a": 0.44, "along b": 0.44, "normal to the ab plane": 0.59}, "electron_density_of_states_mass_mₑ": 1.2, "effective_density_of_conduction_states_at_300_K_per_cm3": 3.3e+19, "conduction_bottom_at": "zone-boundary point k = (0.5, 0.5, −0.5)", "distance_to_the_next_conduction_band_eV": 0.48, "hole_mass_mₑ": 0.8, "hole_masses_by_direction_mₑ": {"along a": 0.57, "along b": 0.57, "normal to the ab plane": 3.7}, "hole_density_of_states_mass_mₑ": 1.5, "effective_density_of_valence_states_at_300_K_per_cm3": 4.5e+19, "valence_top_at": "Γ", "distance_to_the_next_valence_band_eV": 0.0}, "structure": {"cell": {"a": 7.413, "b": 12.841, "c": 8.689, "beta": 106.53}, "sites": [["Cs", "2a", 0, 0, 0], ["Cs", "4g", 0, 0.3316, 0], ["Pm", "4h", 0, 0.1665, 0.5], ["Dy", "2d", 0, 0.5, 0.5], ["Se", "4i", 0.2368, 0, 0.6902], ["Se", "8j", 0.2263, 0.3368, 0.6893]], "relaxed_in": "r²SCAN+rVV10", "starting_structure": "a calculated one from the Alexandria database"}, "ground_state": {"method": "r²SCAN+rVV10", "program": "our DFT code", "energy_above_hull_meV_per_atom": 3, "magnetic_order_without_4f_moments": "none"}, "notes_on_the_results": {"notes": ["Two bands meet at the valence top, to within 5 meV.", "A check of the slopes at some points suggests that the interpolation makes the holes about 8% too heavy."]}, "run_times": {"this_property": ["Our DFT code, r²SCAN+rVV10 single point with band energies, 6 runs (12 atoms, 3×3×3 k-mesh): from 11 s (bands at 74 k-points) to 34 s (bands at 285 k-points) on 16 vCPUs (Intel Xeon), summing to 2.4 min.", "BoltzTraP2, band interpolation and Boltzmann transport (12 atoms, 6 bands, 629 irreducible k-points): 45 s on 4 vCPUs (AMD EPYC).", "Together these used 41 vCPU-minutes."]}}